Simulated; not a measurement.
{"film": "amorphous MgSiO₃", "guest": "Cu", "charge": "+1", "method": "Plane-wave PAW DFT in our DFT code, at Γ, in fixed periodic cells with one added atom of the guest. Many starts were proposed by a learned potential, and r²SCAN found every structure here, with a cutoff of 330 eV, coarse grids and a held total spin. Energies are single points at those structures, with a free spin and the program's search for lower electronic states, in r²SCAN, r²SCAN+rVV10 and PBEsol at 570 eV, and in HSE06 and DD-PBE0 at 510 eV. (The cutoffs are smooth, and the program's warnings quote their upper ends, 10% higher.) Another method may prefer another site, spin or path than r²SCAN's. DD-PBE0 is PBE0 with 1/ε∞ of exact exchange, here 0.4. A full shell with a wide gap was tested for a magnetic state only in r²SCAN. There is no spin–orbit coupling, and no thermal or zero-point term. A cell's highest filled and lowest empty Kohn–Sham levels are given where they lie at the guest, shifted for its images, which can put them outside the gap.", "cells": "The film is modelled by 5 periodic cells, with no surface, which were chosen from 8 for a low energy and a wide gap. They were quenched from the melt, with springs to keep hot anions from pairing: 5 by the learned potential NEP89, under 1 GPa, at a median of about 9 K/ps. The learned potential PET-MAD-S 1.6 then annealed each briefly and kept whichever of 210 or more local disturbances lowered it, and r²SCAN+rVV10 relaxed it to zero stress. This record uses 2 of them.", "check_against_measurements": "This film and charge haven't been checked. In the method's main check, which it missed, singly charged ions' barriers in SiO₂ and As₂Se₃ were about a quarter too low. Six looser comparisons were from 56% too low to 31% too high, and four disputed or doubtful measurements were missed by factors of 2 to 9.", "known_errors": "Cells' barriers scatter by a median 21% of their mean. A missed chain leaves a barrier too high, and a missed site too low. Searched twice as hard from another seed, 11 barriers under 2.8 eV moved by a mean of 7% (37% at worst). Higher ones are usually too high: 11 moved by a mean of 12% (39% at worst), mostly downwards. The RPA, at r²SCAN's structures, differed from 113 full shells' barriers by a mean of 4%, and VASP's r²SCAN from 14 barriers by 1%. In cells four times as large, 9 barriers at charge +1 moved by a mean of 1.4%, and 3 other saddles weren't found again. Real films have rarer and deeper traps, and other defects, than a few small cells do.", "film_alone": {"atoms_in_a_cell": {"Mg": 22, "O": 66, "Si": 22}, "density_g_per_cm3": 2.81, "r²SCAN_permittivity_at_Γ_as_a_median_of_three_cells": {"static": 7.14, "optical": 2.53}, "gap_at_Γ_eV": {"r²SCAN": 4.49, "r²SCAN+rVV10": 4.39, "PBEsol": 3.8, "HSE06": 5.57, "DD-PBE0": 7.84}}, "definitions": "A cell's barrier is the highest top on the lowest chain of hops found that takes the guest from its lowest site to a site at least 10 Å away, and counts from the lowest site. The search, in r²SCAN, pulled the guest from the low sites in many directions, ran elastic bands between some of them, converged the saddles that mattered, and relaxed to both sides of each. The other methods were run only at the first site and r²SCAN's one or two highest tops, so they can miss their own highest. It's that atom's own barrier, with no field and no other defect. The charge is the whole cell's, and the barrier has no correction for its images. The film's strain energy is that of its atoms as they stand, with the guest taken away, over the untouched film. Its lasting change compares the last site with the first, each emptied and relaxed. Two of the film's atoms count as bonded up to 0.33 Å over their covalent radii's sum, unless both are Si, Ge, B or P and they share two or more N, O or C neighbours. A bond is listed as broken or made only if their distance also changes by over 0.5 Å, and a metal's contacts with metals, Si or Ge aren't listed.", "this_charge's_mean_energy_over_the_stablest_at_mid-gap_eV": {"r²SCAN": 0.0, "HSE06": 0.0}, "mean_barrier_eV": {"r²SCAN": 1.87, "r²SCAN+rVV10": 1.88, "PBEsol": 1.75, "HSE06": 1.84, "DD-PBE0": 1.79}, "methods_spread_percent_of_r²SCAN's": 7, "methods_agree_on_the_cells'_order": true, "rates": {"about": "log₁₀ of the rate a second of such a move, from each method's mean barrier, with an assumed prefactor of 10¹³ a second, no field, and the film and the charge unchanged. An error of 0.2 eV is 1.5 powers of ten at 400 °C.", "100 °C": {"r²SCAN": -12.3, "r²SCAN+rVV10": -12.4, "PBEsol": -10.6, "HSE06": -11.9, "DD-PBE0": -11.2, "r²SCAN's_slowest_and_fastest_cells": [-14.8, -9.8]}, "400 °C": {"r²SCAN": -1.0, "r²SCAN+rVV10": -1.1, "PBEsol": -0.1, "HSE06": -0.8, "DD-PBE0": -0.4, "r²SCAN's_slowest_and_fastest_cells": [-2.4, 0.4]}}, "by_cell": {"cell 1": {"search": "346 pulls and 15 bands met 98 sites and 28 converged saddles, in 11,291 force calls, of which the last 4,015 gained little or nothing.", "barrier_eV": {"r²SCAN": 2.06, "r²SCAN+rVV10": 2.07, "PBEsol": 1.88, "HSE06": 2.03, "DD-PBE0": 1.94, "RPA on r²SCAN's orbitals, at Γ only, with a screening cutoff of 400 eV": 2.13}, "r²SCAN": {"lowest_site": {"film's_bonds_changed": {"broken": {"Mg–O": 1}, "made": {"Mg–O": 2}}, "neighbours_Å": "O 1.85, O 1.89", "guest's_Bader_charge_e": 0.64, "cell's_moment_μB": 0, "highest_filled_level": {"over_the_film's_valence_edge_eV": 0.67, "share_on_the_guest": 0.81}, "film's_strain_energy_eV": 1.27, "atoms_within_3.6_Å_of_the_guest_xyz": "O -1.55 -0.46 -0.90; O 1.63 0.54 0.80; Si 1.65 2.03 1.53; Si -2.44 0.74 -1.64; O 0.15 2.64 1.63; Mg 3.07 -0.41 -0.23; O 2.28 -0.56 -2.08; O -2.31 2.16 -0.91; Mg 0.55 -0.57 -3.24; O 0.77 -3.24 -0.50; Mg -1.31 3.16 0.42; O 0.99 -0.53 3.41"}, "highest_top": {"distance_from_the_lowest_site_Å": 8.3, "film's_bonds_changed_since_then": {"broken": {"Mg–O": 4}, "made": {"Mg–O": 2}}, "neighbours_Å": "O 1.83, O 1.83, O 2.43", "guest's_Bader_charge_e": 0.66, "cell's_moment_μB": 0, "highest_filled_level": {"over_the_film's_valence_edge_eV": 0.85, "share_on_the_guest": 0.74}, "film's_strain_energy_eV": 1.38, "atoms_within_3.6_Å_of_the_guest_xyz": "O -0.41 -1.09 -1.41; O 0.43 1.15 1.36; Si 0.13 -2.34 -0.55; O -1.21 2.03 -0.55; Si -0.64 2.30 0.95; Mg -0.18 0.43 -2.60; O -0.71 -2.39 0.89; O 2.35 0.33 -1.33; O -1.97 -0.16 2.03; O 1.65 -2.37 -0.10; Si 1.12 0.60 2.75; O 0.95 -0.97 2.82; Mg 3.11 -1.18 -0.50; Mg -1.02 -1.50 2.97; Si 2.43 1.81 -1.94"}, "hops": [{"top_eV": 0.85, "neighbours_at_the_top_Å": "O 1.94, O 2.28, O 2.40, Mg 3.30", "next_site_eV": 0.1, "neighbours_there_Å": "O 1.84, O 1.87", "guest_moves_Å": 0.2, "film's_largest_move_Å": 0.5, "lesser_sites_passed": 2}, {"top_eV": 1.83, "neighbours_at_the_top_Å": "O 1.89, O 1.96", "next_site_eV": 0.46, "neighbours_there_Å": "O 1.86, O 1.90, O 2.44", "guest_moves_Å": 4.6, "film's_largest_move_Å": 0.6, "lesser_sites_passed": 1}, {"top_eV": 1.11, "neighbours_at_the_top_Å": "O 1.97, O 2.14, O 2.31", "next_site_eV": 0.34, "neighbours_there_Å": "O 1.90, O 1.93, O 2.50", "guest_moves_Å": 3.3, "film's_largest_move_Å": 0.6}, {"top_eV": 2.06, "neighbours_at_the_top_Å": "O 1.83, O 1.83, O 2.43", "next_site_eV": 1.22, "neighbours_there_Å": "O 1.86, O 1.89, O 2.23, O 2.52", "guest_moves_Å": 3.5, "film's_largest_move_Å": 0.7, "lesser_sites_passed": 1}, {"top_eV": 1.82, "neighbours_at_the_top_Å": "O 1.81, O 1.87, O 2.36, Mg 2.40, O 2.57", "next_site_eV": 1.2, "neighbours_there_Å": "O 1.94, O 1.97, O 2.37, Mg 2.55", "guest_moves_Å": 3.1, "film's_largest_move_Å": 0.6, "lesser_sites_passed": 1}, {"top_eV": 1.66, "neighbours_at_the_top_Å": "O 1.93, O 2.02, O 2.34, O 2.36, Mg 2.47", "next_site_eV": 1.58, "neighbours_there_Å": "O 1.86, O 1.94, O 2.41, Mg 2.48, O 2.56", "guest_moves_Å": 1.7, "film's_largest_move_Å": 0.4}], "film's_bonds_changed_at_the_end": {"broken": {"Mg–O": 3}, "made": {"Mg–O": 3}}, "lasting_change_in_the_film_eV": 0.1}}, "cell 2": {"search": "164 pulls and 3 bands met 65 sites and 14 converged saddles, in 4,977 force calls, of which the last 3,782 gained little or nothing.", "barrier_eV": {"r²SCAN": 1.69, "r²SCAN+rVV10": 1.69, "PBEsol": 1.63, "HSE06": 1.65, "DD-PBE0": 1.63}, "r²SCAN": {"lowest_site": {"film's_bonds_changed": {"broken": {"Mg–O": 9}, "made": {"Mg–O": 10}}, "neighbours_Å": "O 1.85, O 1.96", "guest's_Bader_charge_e": 0.7, "cell's_moment_μB": 0, "highest_filled_level": {"over_the_film's_valence_edge_eV": 0.92, "share_on_the_guest": 0.85}, "film's_strain_energy_eV": 0.14, "atoms_within_3.6_Å_of_the_guest_xyz": "O -1.43 0.45 1.09; O 1.37 -1.04 -0.93; O 1.27 2.17 -1.34; Si 1.87 -2.17 0.19; O 0.59 -2.66 1.10; Si -2.45 -0.75 1.48; O -1.97 -2.12 0.66; O 1.37 0.36 2.72; O 0.29 2.88 1.13; Si 1.88 -0.79 -2.51; O 2.81 -1.29 1.20; Si 0.57 3.30 -0.38; Mg -1.55 2.29 1.94; Si -0.83 -3.27 0.52; O 0.48 -0.78 -3.30"}, "highest_top": {"distance_from_the_lowest_site_Å": 3.9, "film's_bonds_changed_since_then": "none", "neighbours_Å": "O 1.93, O 1.94, Mg 2.89", "guest's_Bader_charge_e": 0.72, "cell's_moment_μB": 0, "highest_filled_level": {"over_the_film's_valence_edge_eV": 0.43, "share_on_the_guest": 0.86}, "film's_strain_energy_eV": 0.29, "atoms_within_3.6_Å_of_the_guest_xyz": "O -0.23 1.89 -0.30; O -1.08 -1.14 1.14; O -2.36 -0.87 -1.06; O 1.01 -2.64 0.00; Si -2.06 -1.99 0.07; Mg 1.99 0.15 2.09; O -1.00 0.74 -2.61; Si -0.99 2.17 -1.80; Si -1.27 -0.53 2.68; O 1.63 2.24 1.45; Si 0.43 3.06 0.68; O 0.06 0.32 3.15; O 3.19 -0.39 0.60; Si -1.97 -0.59 -2.62; O 1.45 -1.86 2.42; O 1.81 -1.82 -2.25"}, "hops": [{"top_eV": 1.69, "neighbours_at_the_top_Å": "O 1.93, O 1.94, Mg 2.89", "next_site_eV": 0.57, "neighbours_there_Å": "O 1.82, O 1.89, Mg 2.64", "guest_moves_Å": 6.4, "film's_largest_move_Å": 1.1, "lesser_sites_passed": 1}, {"top_eV": 1.4, "top_is": "the highest point of a pull or a band, as no saddle converged", "neighbours_at_the_top_Å": "O 1.88, O 2.02, Mg 3.02", "next_site_eV": 0.3, "neighbours_there_Å": "O 1.85, O 1.94", "guest_moves_Å": 3.4, "film's_largest_move_Å": 1.0, "lesser_sites_passed": 1}, {"top_eV": 0.88, "neighbours_at_the_top_Å": "O 1.93, O 2.36", "next_site_eV": 0.54, "neighbours_there_Å": "O 1.96, O 2.13, O 2.50", "guest_moves_Å": 1.8, "film's_largest_move_Å": 0.9}], "film's_bonds_changed_at_the_end": {"broken": {"Mg–O": 5}, "made": {"Mg–O": 2}}, "lasting_change_in_the_film_eV": 0.05}}}, "run_times": ["further relaxations at one charge, in r²SCAN at the searches' cutoff, in our DFT code, 2 runs (111 atoms): 64 to 74 s each on one H200.", "a stretch of the search for hops, in r²SCAN at the searches' cutoff, in our DFT code, 2 runs (111 atoms): 474 to 1,086 s each on one H200.", "bands that could complete a lower chain, in r²SCAN at the searches' cutoff, in our DFT code, 2 runs (111 atoms): 18 to 42 s each on one H100.", "single points in r²SCAN, with the search for lower states, in our DFT code, 7 runs (110 to 111 atoms): 50 to 713 s each on 8 vCPUs (AMD EPYC, Intel Xeon).", "single points in r²SCAN, then r²SCAN+rVV10, then PBEsol, with the search for lower states, in our DFT code, 4 runs (111 atoms): 134 to 157 s each on 8 vCPUs (AMD EPYC).", "single points in HSE06, then DD-PBE0, with the search for lower states, in our DFT code, 4 runs (111 atoms): 15 to 26 s each on one H200.", "relaxations of the film with the guest taken out, in r²SCAN at the searches' cutoff, in our DFT code, 2 runs (110 atoms): 167 to 195 s each on 4 vCPUs (AMD EPYC, Intel Xeon).", "single point with r²SCAN, then the RPA, in our DFT code, 2 runs (111 atoms): 34 to 35 s each on one H200."]}